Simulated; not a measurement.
{"formula": "CaMnSn", "space_group": "P4/nmm", "property": "orbital make-up of the electronic states", "method": {"name": "r²SCAN, with Löwdin's projections of the states", "program": "our DFT code", "known_error": "In our tests on 61 crystals, our DFT code and VASP agreed within 0.05 eV on a centre and 1 point on a share nine times in ten, but another choice of orbitals often changes a share by 10 to 60% of itself, and typically moves a centre by 0.1 eV, or by 0.3 for an early metal's d and 0.7 for a metal's p."}, "notes": ["Our DFT code projects the states on free atoms' orbitals, made orthogonal by Löwdin's method, and our own script averages over energy, so counts and shares are approximate.", "A shell's centre is the mean energy of the middle 80% of its filled states, over all its element's atoms, and its marks are the means around their 10% and 90% points. Its count includes its share of the bonds, so a formally empty shell has one too.", "Energies are from the valence-band top, and states are counted down to −12 eV, or −17 for Sn 5s and Sn 5p. A shell may have gaps between its marks, so its centre is a mean and needn't be a level. Weight in a distant band can pull a mark far out, and the centre too.", "The shares of the highest filled and the lowest empty state are means over any states that are degenerate with them. Those within 0.3 eV can differ, since a flatter band nearby can outweigh that state.", "The rest of the states lies in shells that aren't named, such as most elements' outer s, or in no orbital, as between the atoms. Most metals' empty p shells aren't projected on, so their neighbours' counts and shares take in part of that weight.", "The empty d shell of Ca is projected on for the shares, and not for the counts.", "The d shell of Ca is wide enough to take in part of the neighbours' states, so its weight in the filled states can be too high.", "These states are calculated without spin–orbit coupling, which would split Sn 5p, and could mix or swap the make-up of the band edges.", "The remaining notes are on the crystal's structure and ground state.", "The ground state's two gaps alone don't show whether spin–orbit coupling has inverted the bands.", "r²SCAN can choose the wrong magnetic order, or give one to a crystal that really has none."], "caution": "The crystal's structure or ground state is in some doubt; see the notes after the results.", "structure": {"origin_choice": 2, "cell": {"a": 4.507, "c": 7.428}, "sites": [["Ca", "2c", 0.25, 0.25, 0.3267], ["Mn", "2a", 0.75, 0.25, 0], ["Sn", "2c", 0.25, 0.25, 0.7737]], "relaxed_in": "r²SCAN", "starting_structure": "a measured one from the Crystallography Open Database"}, "values": {"filled_shells": {"Mn 3d": {"electrons_per_atom": 5.5, "centre_eV": -3.57, "lower_mark_eV": -4.2, "upper_mark_eV": -1.6}, "Sn 5s": {"electrons_per_atom": 1.6, "centre_eV": -7.55, "lower_mark_eV": -8.5, "upper_mark_eV": -4.1}, "Sn 5p": {"electrons_per_atom": 4.1, "centre_eV": -2.14, "lower_mark_eV": -4.2, "upper_mark_eV": -0.8}}, "shares_within_0.3_eV_of_the_valence_band_top_percent": {"Sn 5p": 45, "Mn 3d": 39, "Ca 3d": 11, "the rest": 4}, "shares_within_0.3_eV_of_the_conduction_band_bottom_percent": {"Mn 3d": 49, "Ca 3d": 24, "Sn 5p": 5, "the rest": 22}, "shares_of_the_highest_filled_state_percent": {"Mn 3d": 47, "Sn 5p": 46, "Ca 3d": 3, "the rest": 4}, "shares_of_the_lowest_empty_state_percent": {"Ca 3d": 53, "Mn 3d": 24, "Sn 5p": 4, "Sn 5s": 1, "the rest": 18}}, "ground_state": {"method": "r²SCAN", "program": "our DFT code", "energy_above_hull_meV_per_atom": 0, "magnetic_order": "antiferromagnetic"}, "notes_on_the_results": {"notes": ["The remaining notes are on the crystal's structure and ground state.", "Calculated moments can open a gap as narrow as this crystal's in one that is really a metal, as r²SCAN's do in TaSe₂, though a real gap may also be wider."]}, "run_times": {"this_property": ["Our DFT code, r²SCAN single point with density of states, 2 runs (12 atoms, 147 k-points, 576-point k-mesh for the density of states, spin-polarised): 23 to 29 s each on 16 vCPUs (AMD EPYC).", "Of these, the runs added for the analysis of the shells (methods run: r²SCAN) used 6.1 vCPU-minutes.", "Of these, the runs added for the analysis of the band edges (methods run: r²SCAN) used 7.7 vCPU-minutes.", "A calculation may also rest on runs that weren't added for it."]}}